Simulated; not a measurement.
{"formula": "MoMnPt2", "space_group": "P4/mmm", "property": "Bader charges", "method": {"name": "r²SCAN, with Bader's analysis of the density", "program": "our DFT code", "known_error": "In our tests on over 100 crystals, our DFT code's and VASP's mean charges of an element differed by 0.01 e in the median, and by about 0.3 e at most, in perchlorates, where our DFT code's match a calculation with all the electrons."}, "notes": ["A Bader charge is not an oxidation state: in a salt it's usually smaller, and in an alloy it also counts how the atoms share the space.", "Our own script averages the atoms' charges, and gives any maximum of the density on a bond between two like atoms of a non-metal or metalloid to those atoms.", "Electrons between the atoms, as in an electride, count as an atom's unless the density has a maximum there.", "The values leave out spin–orbit coupling.", "The remaining notes are on the crystal's structure and ground state.", "r²SCAN can give a metal moments that are too large, or that the real one lacks, and can choose the wrong order."], "structure": {"cell": {"a": 2.765, "c": 7.82}, "sites": [["Mo", "1a", 0, 0, 0], ["Mn", "1b", 0, 0, 0.5], ["Pt", "2h", 0.5, 0.5, 0.2537]], "relaxed_in": "r²SCAN", "starting_structure": "a calculated one from the Alexandria database"}, "values": {"mean_charges_e": {"Mo": 0.88, "Mn": 0.88, "Pt": -0.88}, "mean_basin_volumes_Å3": {"Mo": 13.1, "Mn": 10.6, "Pt": 18.1}}, "ground_state": {"method": "r²SCAN", "program": "our DFT code", "energy_above_hull_meV_per_atom": 40, "magnetic_order": "antiferromagnetic"}, "run_times": {"this_property": ["Our DFT code, r²SCAN single point with Bader charges (8 atoms, 810 k-points, spin-polarised): 49 s on 4 vCPUs (AMD EPYC)."]}}